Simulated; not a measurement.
{"formula": "Fe5W(PO4)6", "space_group": "P1", "property": "orbital make-up of the electronic states", "method": {"name": "r²SCAN+U (U = 2.5 eV on Fe and 3 eV on W), with Löwdin's projections of the states", "program": "our DFT code", "known_error": "In our tests on eleven compounds of Cr to Ni, VASP's U, which acts on other orbitals than our DFT code's, gave the d states 1 to 9 points more of the valence edge, in one made the lowest empty state another band's, and moved the d states' centre up by up to 0.4 eV and the anion's p down by up to 0.6 in the five where those were compared, while another choice of orbitals often changes a share by 10 to 60% of itself."}, "notes": ["Our DFT code projects the states on free atoms' orbitals, made orthogonal by Löwdin's method, and our own script averages over energy, so counts and shares are approximate.", "A shell's centre is the mean energy of the middle 80% of its filled states, over all its element's atoms, and its marks are the means around their 10% and 90% points. Its count includes its share of the bonds, so a formally empty shell has one too.", "What a shell has below the lowest energy that is counted, as in the 2s bands of N, O and F, is left out, so its count can be short.", "Energies are from the valence-band top, and states are counted down to −12 eV. A shell may have gaps between its marks, so its centre is a mean and needn't be a level. Weight in a distant band can pull a mark far out, and the centre too.", "The U lowers the filled states of the shell that it acts on and raises the empty ones, so these figures depend on its size.", "The shares of the highest filled and the lowest empty state are means over any states that are degenerate with them. Those within 0.3 eV can differ, since a flatter band nearby can outweigh that state.", "The rest of the states lies in shells that aren't named, such as most elements' outer s, or in no orbital, as between the atoms. Most metals' empty p shells aren't projected on, so their neighbours' counts and shares take in part of that weight.", "These states are calculated without spin–orbit coupling, which would split W 5d.", "The remaining notes are on the crystal's structure and ground state.", "The gap in r²SCAN+U may be too narrow, but a U on Mo or W can also open a gap in a crystal that is really a metal.", "The magnetic orders were compared without spin–orbit coupling, which is strong on W, and can change which is lowest.", "r²SCAN+U can choose the wrong magnetic order, or give one to a crystal that really has none.", "With a U, an order of the d orbitals can distort a crystal far more than it really does."], "caution": "The crystal's structure or ground state is in some doubt; see the notes after the results.", "structure": {"cell": {"a": 8.447, "b": 8.522, "c": 8.527, "alpha": 60.73, "beta": 61.03, "gamma": 61.02}, "sites": [["Fe", "1a", 0, 0, 0], ["Fe", "1a", 0.1407, 0.1432, 0.1412], ["Fe", "1a", 0.5007, 0.5021, 0.501], ["Fe", "1a", 0.6428, 0.6457, 0.6446], ["Fe", "1a", 0.7858, 0.7906, 0.7906], ["W", "1a", 0.287, 0.2899, 0.2895], ["P", "1a", 0.0969, 0.6934, 0.3984], ["P", "1a", 0.1886, 0.6076, 0.8917], ["P", "1a", 0.3967, 0.0997, 0.694], ["P", "1a", 0.603, 0.8934, 0.1889], ["P", "1a", 0.6936, 0.3989, 0.1004], ["P", "1a", 0.8895, 0.1906, 0.607], ["O", "1a", 0.0289, 0.6369, 0.8363], ["O", "1a", 0.0547, 0.2129, 0.4067], ["O", "1a", 0.0874, 0.8828, 0.2342], ["O", "1a", 0.1443, 0.531, 0.3277], ["O", "1a", 0.1473, 0.7587, 0.963], ["O", "1a", 0.2087, 0.4082, 0.0579], ["O", "1a", 0.2346, 0.0859, 0.8849], ["O", "1a", 0.2534, 0.6452, 0.4675], ["O", "1a", 0.3255, 0.1446, 0.5321], ["O", "1a", 0.3854, 0.5884, 0.7362], ["O", "1a", 0.4011, 0.0586, 0.21], ["O", "1a", 0.4628, 0.2578, 0.6451], ["O", "1a", 0.532, 0.3254, 0.1462], ["O", "1a", 0.5535, 0.906, 0.7007], ["O", "1a", 0.5853, 0.7359, 0.3831], ["O", "1a", 0.6322, 0.8402, 0.0296], ["O", "1a", 0.6444, 0.4648, 0.2575], ["O", "1a", 0.6973, 0.5562, 0.9075], ["O", "1a", 0.7337, 0.386, 0.5855], ["O", "1a", 0.7545, 0.9668, 0.1479], ["O", "1a", 0.836, 0.0304, 0.6369], ["O", "1a", 0.8863, 0.237, 0.0887], ["O", "1a", 0.9012, 0.699, 0.5535], ["O", "1a", 0.9613, 0.1505, 0.7583]], "relaxed_in": "r²SCAN+U (U = 2.5 eV on Fe and 3 eV on W)", "starting_structure": "a calculated one from the Materials Project"}, "values": {"filled_shells": {"Fe 3d": {"electrons_per_atom": 5.8, "centre_eV": -5.42, "lower_mark_eV": -8.4, "upper_mark_eV": -1.6}, "W 5d": {"electrons_per_atom": 3.3, "centre_eV": -5.5, "lower_mark_eV": -9.7, "upper_mark_eV": -0.5}, "P 3p": {"electrons_per_atom": 1.0, "centre_eV": -6.45, "lower_mark_eV": -8.5, "upper_mark_eV": -3.5}, "O 2p": {"electrons_per_atom": 5.1, "centre_eV": -4.28, "lower_mark_eV": -8.3, "upper_mark_eV": -1.8}}, "shares_within_0.3_eV_of_the_valence_band_top_percent": {"Fe 3d": 58, "W 5d": 21, "O 2p": 18, "the rest": 3}, "shares_within_0.3_eV_of_the_conduction_band_bottom_percent": {"Fe 3d": 78, "O 2p": 9, "W 5d": 9, "P 3p": 1, "the rest": 2}, "shares_of_the_highest_filled_state_percent": {"Fe 3d": 90, "O 2p": 7, "W 5d": 1, "the rest": 2}, "shares_of_the_lowest_empty_state_percent": {"Fe 3d": 75, "W 5d": 13, "O 2p": 8, "P 3p": 2, "the rest": 2}, "other_spins_edge_below_the_valence_band_top_eV": 1.09, "other_spins_edge_above_the_conduction_band_bottom_eV": 0.21, "top_and_bottom_have_opposite_spins": false}, "ground_state": {"method": "r²SCAN+U", "program": "our DFT code", "energy_above_hull_meV_per_atom": 25, "magnetic_order": "ferrimagnetic", "kind_of_order_is_decided_in_this_method": false}, "notes_on_the_results": {"notes": ["The remaining notes are on the crystal's structure and ground state.", "The crystal's structure is within 0.1 Å of space group R3.", "The crystal's relaxation began in space group R3 with 36 atoms in the primitive cell, and didn't keep that symmetry.", "The magnetic order is undecided, since the lowest states are too close to rank with confidence.", "The electrons with a U may settle in several states, and this is the lowest that a search found in this cell."]}, "run_times": {"this_property": ["Our DFT code, r²SCAN+U single point with density of states (36 atoms, 4×4×4 k-mesh, 8×8×8 k-mesh for the density of states, spin-polarised): 14 min on 16 vCPUs (AMD EPYC)."]}}